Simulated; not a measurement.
{"formula": "EuVF6", "space_group": "R-3", "property": "Mössbauer parameters", "of": {"nucleus": "151Eu"}, "method": {"name": "r²SCAN", "program": "dft", "known_error": "In our tests its isomer shifts missed 26 measured ones by 1.3 mm/s on average, of a range of 14."}, "notes": ["The parameters are for atoms at rest. Velocities are for the γ ray of 21.54 keV. They are calculated without the U, on the structure and in the magnetic order that r²SCAN+U gave. The coupling is eQVzz, for the ground level's tabulated quadrupole moment Q of +903 mb (Stone, IAEA, INDC(NDS)-0833, 2021).", "The isomer shift is against EuF₃, from the density at the nucleus by a straight line that is fitted to the measured shifts of 26 sites. It spreads the shifts of Eu(II) about half as widely again as they are measured. For Eu(III) it has held only in oxides and a fluoride. Beside Cl and Br, r²SCAN left that ion partly divalent, and its shift 4 mm/s too low. We haven't compared this nucleus's calculated couplings with measured ones.", "Spin–orbit coupling is left out, which can move the gradients at and beside Eu. In our tests it moved some heavy elements' by next to nothing, and Bi's in Bi₂Se₃ by over half.", "The gradients are those of the magnetic state, whose order, uneven filling of the orbitals or slight distortion can give a site a gradient or an asymmetry that the structure's symmetry forbids.", "In a metal, Eu that is really trivalent or of intermediate valence can come out too nearly divalent, with a shift that is several mm/s too low.", "The remaining notes are on the crystal's structure and ground state.", "r²SCAN can make the volume of a compound of divalent Eu 5% too small. It also binds trivalent Eu too weakly, by about 0.6 eV for each Eu atom beyond its usual error, in our test against measurement.", "r²SCAN+U can choose the wrong magnetic order, or give one to a crystal that really has none."], "caution": "The crystal's structure or ground state is in some doubt; see the notes after the results.", "values": {"sites": {"Eu": {"isomer_shift_mm_per_s": -4.2, "quadrupole_coupling_mm_per_s": null}}}, "structure": {"cell": {"a": 5.39, "c": 14.739}, "sites": [["Eu", "3a", 0, 0, 0], ["V", "3b", 0, 0, 0.5], ["F", "18f", 0.0362, 0.3909, 0.2425]], "relaxed_in": "r²SCAN+U (U = 1 eV on V)", "starting_structure": "a calculated one, made by putting other elements into a structure from the Materials Project or the Crystallography Open Database and relaxing it with the learned potential PET-OMat"}, "ground_state": {"method": "r²SCAN+U", "program": "dft", "energy_above_hull_meV_per_atom": 35, "magnetic_order": "ferromagnetic", "kind_of_order_is_decided_in_this_method": false}, "notes_on_the_results": {"notes": ["At Eu the calculation gives a quadrupole coupling eQVzz of +5.72 mm/s, from Vzz = +4.55 at 52° to its shortest bond (to F) and η = 0.04, with Vzz in 10²¹ V/m².", "No quadrupole coupling is given as a value, since the f shell isn't half full, and this calculation can't be relied on for which of its orbitals are filled.", "No hyperfine field is given, since in our tests at Eu and Gd its contact part was 3 to 8 times the whole measured field.", "The remaining notes are on the crystal's structure and ground state.", "The crystal's relaxation moved far from the starting structure.", "Its Eu has a moment of about 6 μB, which marks it as trivalent, or nearly so. The real trivalent ion has no moment in its ground state, since its orbital moment, which is left out here, cancels its spin. r²SCAN+U also puts its one empty majority-spin 4f level at or just above the Fermi level, which closes any real gap or makes it far too narrow.", "The magnetic order is undecided, since the lowest states are too close to rank with confidence.", "In its magnetic order, a distortion strains the crystal by up to 2.5% and shifts atoms by up to 0.06 Å, which is averaged out in the structure that is given.", "The electrons with a U may settle in several states, and this is the lowest that a search found in this cell.", "r²SCAN puts europium's filled 4f states too high, which often closes a gap, and then makes its magnetic order unreliable. In that functional the crystal's electrons nearly fill whole bands, so the real one may well be a semiconductor."]}, "run_times": {"this_property": ["r²SCAN single point (8 atoms, 100 k-points, spin-polarised): 2.3 min on 4 vCPUs (Intel Xeon).", "r²SCAN single point (8 atoms, 810 k-points, spin-polarised): 2.2 min on 16 vCPUs (Intel Xeon).", "r²SCAN single point with electric field gradients, 2 runs (8 atoms, spin-polarised): 4.2 min (3,360 k-points) and 5.2 min (1,584 k-points) on 16 vCPUs.", "Together these used 3.3 vCPU-hours."]}}